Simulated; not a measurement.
{"formula": "CoB", "space_group": "Pnma", "property": "relaxed structure and ground state", "method": {"name": "B3LYP", "program": "dft", "in_general": "The crystal is relaxed with density functional theory in a plane-wave PAW code, using B3LYP, a hybrid functional that was fitted to molecules, with a fifth of exact exchange, with spin. DFT starts from a learned potential's guess (PET-MAD or PET-OMat) where that lies near the starting structure, and from the starting structure too where the guess goes far. A few collinear magnetic orders are tried wherever a moment survives, and the relaxation keeps the starting symmetry unless such an order lowers it. All this is at 0 K, for perfectly ordered crystals, without zero-point energy, spin–orbit coupling, a Hubbard U or long-range dispersion forces. Here r²SCAN relaxes each crystal first and searches its magnetic orders. B3LYP then relaxes it again on a coarser k-mesh, and its energy is corrected to the usual mesh by the change that r²SCAN shows between the two. In HSE06, where we tested it, that leaves an error of about 2 meV per atom in an insulator, and up to 20 in a metal. Where both functionals give a crystal no moments and a gap of over 0.15 eV, and r²SCAN shows that the coarser mesh displaces its structure, that is corrected in the same way.", "caveats": ["The hcp Co that was compared keeps the crystal's symmetry. In our tests in HSE06, a state of its d orbitals with lower symmetry lay up to 0.11 eV per atom below that, though still above fcc Co.", "If this gap lies between the filled and the empty d levels of Co, a hybrid may overstate it, since in pyrite HSE06 sets such levels over 1 eV farther apart than GW does (Zhang and Jiang, 2021, Front. Chem. 9, 747972)."]}, "notes": ["The hcp Co that was compared keeps the crystal's symmetry. In our tests in HSE06, a state of its d orbitals with lower symmetry lay up to 0.11 eV per atom below that, though still above fcc Co."], "structure": {"cell": {"a": 5.157, "b": 3.066, "c": 3.885}, "sites": [["Co", "4c", 0.1766, 0.25, 0.1266], ["B", "4c", 0.03, 0.25, 0.6225]], "relaxed_in": "B3LYP", "starting_structure": "a measured one from the Crystallography Open Database", "before_relaxation": {"space_group": "Pnma", "cell": {"a": 5.243, "b": 3.037, "c": 3.948}, "sites": [["Co", "4c", 0.18, 0.25, 0.125], ["B", "4c", 0.037, 0.25, 0.64]]}}, "values": {"volume_Å3_per_atom": 7.68, "density_g_per_cm3": 7.54, "formation_energy_eV_per_atom": 0.008, "band_gap_eV": 0.47, "least_direct_gap_eV": 0.47, "magnetic_order": "none"}, "measured": ["Measured at an unlisted temperature: a = 5.243 Å, b = 3.037 Å and c = 3.948 Å (Wyckoff, Crystal Structures, volume 1, 1963; COD 9008945). The relaxed volume is 2.3% smaller. In the measured cell, the relaxed fractional coordinates put every atom within 0.08 Å of its measured place. One B atom's 2 nearest B in the measured crystal lie at a mean of 1.92 Å, and in the relaxed one the same atoms lie at a mean of 1.83 Å. Either the calculation or the measurement may be at fault, since published coordinates are often much less sure than the cell."], "notes_on_the_results": {"notes": ["Relaxed CoB: space group Pnma, 8 atoms in the primitive cell, 7.68 Å³ per atom, 7.54 g/cm³", "Neighbours: Co has 7 B at 2.06 to 2.15 Å and 8 Co (2 at 2.58, 4 at 2.59 and 2 at 2.75 Å). B has 2 B at 1.83 Å (114° apart) and 7 Co at 2.06 to 2.15 Å.", "Formation energy: 0.008 eV per atom, from ferromagnetic fcc Co (space group Fm-3m; B3LYP puts this form 191 meV per atom lower than hcp Co) and α-rhombohedral B (space group R-3m).", "Magnetism: no moments. No lower state with moments came from a search in r²SCAN, or from a start with high spins in B3LYP.", "r²SCAN had relaxed the crystal to 7.55 Å³ per atom.", "Band gap (B3LYP): 0.47 eV, direct, at Γ. If this gap lies between the filled and the empty d levels of Co, a hybrid may overstate it, since in pyrite HSE06 sets such levels over 1 eV farther apart than GW does (Zhang and Jiang, 2021, Front. Chem. 9, 747972). On this structure r²SCAN has no gap."]}, "run_times": {"this_calculation": ["r²SCAN single point, 11 runs (8 atoms): from 4 s (250 k-points) to 17 s (504 k-points, spin-polarised, light settings) on 4 vCPUs (AMD EPYC), summing to 1.9 min.", "r²SCAN single point, 2 runs (16 atoms, 288 k-points, spin-polarised, light settings): 7 to 12 s each on 16 vCPUs (AMD EPYC).", "r²SCAN relaxation (8 atoms, 600 k-points, 12 steps): 10 s on 16 vCPUs (AMD EPYC).", "B3LYP single point, 3 runs (8 atoms): from 10 s (250 k-points) to 26 s (250 k-points, spin-polarised) on 16 vCPUs, summing to 60 s.", "B3LYP single point (8 atoms, 250 k-points, spin-polarised): 93 s on 16 vCPUs (AMD EPYC).", "B3LYP relaxation (8 atoms, 250 k-points, 6 steps): 39 s on 16 vCPUs (Intel Xeon).", "r²SCAN single point with band energies, 2 runs (8 atoms, 756 k-points): 7 s (bands at 550 k-points) and 12 s (bands at 1,797 k-points) on 16 vCPUs (Intel Xeon).", "r²SCAN single point with band energies (8 atoms, 756 k-points, bands at 14 k-points): 7 s on 4 vCPUs (AMD EPYC).", "B3LYP single point with band energies, 2 runs (8 atoms, 324 k-points): 15 s (bands at 5 k-points) and 35 s (bands at 4 k-points) on 16 vCPUs.", "Together these used 85 vCPU-minutes."]}}